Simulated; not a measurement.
{"formula": "ZnIBr", "space_group": "Ima2", "property": "spin–orbit splittings at the band edges", "method": {"name": "r²SCAN with spin–orbit coupling", "program": "dft", "known_error": "In our tests on 11 semiconductors with no atom heavier than tellurium, r²SCAN's split-off energies were typically 5% under the measured ones (in Carrier and Wei, arXiv:cond-mat/0403409), while its gaps are usually too narrow, and its spin splittings have had only one test against measurement (Sakano et al., arXiv:1205.3005)."}, "notes": ["The bands, and so the gap, were made self-consistent with spin–orbit coupling, with no atom moved.", "Coordinates of k are in the reciprocal axes of the conventional cell.", "The remaining notes are on the crystal's structure and ground state.", "The gap of a halide in r²SCAN+rVV10 is typically 25 to 35% too narrow, by our tests.", "With spin–orbit coupling a gap in r²SCAN+rVV10 is usually too narrow, so it needn't be nearer the real one than the gap without."], "caution": "Some of these results are doubtful; see the notes after them.", "values": {"r²SCAN_gap_without_the_coupling_eV": 3.79, "r²SCAN_gap_with_the_coupling_eV": 3.55, "valence_top_at": "Γ", "conduction_bottom_at": "zone-boundary point k = (0, 0, 1)", "valence_spin_splitting_meV": 0, "valence_spin_splitting_coefficient_α_eV_Å": 0.11, "conduction_spin_splitting_meV": 0, "conduction_spin_splitting_coefficient_α_eV_Å": 0.08}, "structure": {"cell": {"a": 6.373, "b": 5.994, "c": 10.757}, "sites": [["Zn", "4a", 0, 0, 0], ["I", "4b", 0.25, 0.2476, 0.3695], ["Br", "4b", 0.25, 0.7175, 0.6219]], "relaxed_in": "r²SCAN+rVV10", "starting_structure": "a calculated one from the Alexandria database"}, "ground_state": {"method": "r²SCAN+rVV10", "program": "dft", "energy_above_hull_meV_per_atom": 31, "magnetic_order": "none"}, "notes_on_the_results": {"notes": ["Without the coupling, the valence edge at Γ has three levels within 385 meV. With it, the second pair of levels there lies 197 meV lower than the first, and the third 1.01 eV lower. The closest fit to one threefold level has a split-off energy of 859 meV. That doesn't count as a value, since levels so far apart may be unrelated, and fit by chance.", "Without the coupling, the conduction edge isn't a threefold level that lies clear of the other bands, so it gets no split-off energy.", "Spins at the valence edge: the band's two branches lie within 1 meV of each other. Near Γ they part by 2αk, with a linear coefficient α of 0.11 eV Å along [0 1 0], under 0.05 along [1 0 0], and next to nothing at right angles to both. The spins keep mostly to one axis, along [1 0 0]. Their component along it makes up 99% of their squared length, with each direction of k weighted by its splitting squared. But the spin–orbit field that splits the branches keeps less to one axis than the spins do, since they follow it more fully along some axes than along others. The field's share, which is the largest α² over the sum of α² along α's three principal axes, is 91%, and counts as the overall share. Rashba's pattern makes up 57% of the spins' squared length, with the same weights.", "Spins at the conduction edge: the band's two branches lie within 1 meV of each other. Near the zone-boundary point k = (0, 0, 1) they part by 2αk, with a linear coefficient α of 0.08 eV Å along [1 0 0] and next to nothing across it. The spins keep mostly to one axis, along [0 1 0]. Their component along it makes up 100% of their squared length, with each direction of k weighted by its splitting squared. Rashba's pattern makes up 54% of the spins' squared length, with the same weights.", "The remaining notes are on the crystal's structure and ground state.", "The crystal's relaxation began in space group C2 with 6 atoms in the primitive cell, and ended within 0.03 Å of the higher symmetry of space group Ima2."]}, "run_times": {"this_property": ["r²SCAN single point, 2 runs (6 atoms): 14 s (48 k-points) and 31 s (200 k-points) on 4 vCPUs (Intel Xeon).", "r²SCAN single point with band energies, 3 runs (6 atoms, 48 k-points): from 15 s (bands at 9 k-points) to 38 s (bands at 109 k-points) on 4 vCPUs (Intel Xeon), summing to 73 s.", "r²SCAN+SOC single point with band energies (6 atoms, 48 k-points, with a search for the band edges over many further k-points): 31 s on 16 vCPUs (Intel Xeon).", "Together these used 16 vCPU-minutes."]}}